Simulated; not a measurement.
{"material": "amorphous SiO₂/largely crystalline HfO₂ with an oxide layer of 75% Li and 25% Th", "family": "dipole layers between amorphous silica and largely crystalline hafnia", "design": {"dopant": "Th", "codopant": "Li", "share": 75}, "added_cations_1e14_per_cm2": {"Li": 5.44, "Th": 1.81}, "method": "Learned potentials made this structure. NEP89 quenched the two films, and PET-MAD relaxed them, and then, with every mass set to 25 u, melted the middle of the stack at 5000 K, held it at 3200 K for 4.5 ps, cooled it to 1400 K in 9 ps and then to 100 K, and relaxed it. r²SCAN at 500 eV (PAW, Γ point, dipole correction) then relaxed it for up to 12 steps, towards 0.12 eV/Å. Atoms tagged 0 stayed where the potentials put them, and those tagged 2 moved as one body. The undoped stacks' and crystalline oxides' values were calculated beforehand in the DFT code, with the same PAW files. A threshold shift is the vacuum step of a blank, which is the same stack with a layer of HfO₂, less this stack's.", "check_against_measurements": "This method missed its check: for six elements, differences between mean shifts were 0.32 V off, where 0.25 was allowed and predicting no change gives 0.44. That supports a large change's direction, and not its size. The other quantities are unchecked. No measured shift was compared for Li. No measured shift was compared for Th.", "limits": "There is no silicon channel, gate metal or fixed charge, and the layer was put at the interface by hand. The potentials have no explicit long-range electrostatics. PET-MAD's energies favour large dipoles more than r²SCAN's do, so it probably exaggerates differences between layers. The slab's free faces can set its gap. The melt's height is fixed by an assumed volume for each oxide, which the added thickness mostly repeats.", "note": "This is one small glass. Its step scatters from glass to glass by 0.6 to 1.2 V, depending on the layer, so only the mean of many is a prediction. A state's shares are as the DFT code divides it among the atoms, and another division would give other shares.", "zero_of_the_shifts": "The blank only adds HfO₂ to HfO₂, which should shift nothing, yet its vacuum step lies 0.26 ± 0.05 V from that of the stack with no layer, for an unknown cause. So the zero of these shifts is unsure by about that much, and those from the blank were mostly more negative than the measured ones.", "threshold_shift_of_all_cells_V": {"mean": -0.895, "standard_error": 0.072, "cells": 128, "mean_from_the_stack_with_no_layer": -0.631}, "r2SCAN": {"vacuum_step_hafnia_less_silica_eV": 0.215, "slab_gap_eV": 3.953, "highest_filled_state_shares": {"O": 0.94, "Si": 0.0, "Hf": 0.06, "Li": 0.0, "Th": 0.0}, "lowest_empty_state_shares": {"O": 0.65, "Si": 0.15, "Hf": 0.02, "Li": 0.07, "Th": 0.11}, "threshold_shift_V": -1.305, "largest_force_left_eV_per_angstrom": 0.106, "dopants": {"Li": {"effective_coordination_number": 3.11, "oxygen_bond_angstrom": 1.953, "share_of_its_oxygens_on_Si": 0.79, "share_of_its_oxygens_on_Hf": 0.53}, "Th": {"effective_coordination_number": 4.42, "oxygen_bond_angstrom": 2.264, "share_of_its_oxygens_on_Si": 0.56, "share_of_its_oxygens_on_Hf": 0.56}}, "Si_O_Si_bridges": 39, "oxygens_on_one_Si": 18, "O_O_bonds": 0}, "structure_from_the_learned_potentials": {"cell_angstrom": [10.5, 10.5, 28.0], "elements": "O O O Si O O Si Si O O O O O O Si O O Si Si O O O Si O O Si Si Si Si O O O Si Si O O O O O O O O O Si O Si O O O O O O Si Si Si O Si O Si O Si O O Si O Si Si O O O O O O O Hf Hf O O O Hf O O O Hf O Hf Hf O O O O Hf O Hf O O Hf O Hf O Hf O O Hf O Hf O O O O O O Hf O O O O Hf Hf Hf O O O O O Hf O Hf O O O Hf Hf Hf O O Hf O Hf O O O O O Li Li Th O O O O Li O Th O Li O Li Li", "tags": "010101000100110001111001111100000010100001110011001100111000000011110011212111122111122221111111211112222122122221112211222111121211211221221121111111111111111", "positions_angstrom": [[1.491, 1.993, 8.737], [2.799, 6.949, 17.057], [9.067, 2.102, 5.231], [6.658, 9.142, 10.58], [9.126, 8.83, 7.389], [1.616, 9.44, 14.35], [10.117, 4.784, 8.113], [3.852, 3.66, 6.4], [1.049, 8.034, 7.455], [5.393, 8.28, 10.042], [8.272, 7.332, 5.388], [5.706, 0.946, 7.958], [7.167, 1.892, 9.943], [0.356, 10.169, 8.747], [5.2, 6.271, 7.015], [8.322, 10.027, 5.193], [3.523, 3.583, 7.96], [0.64, 0.927, 9.709], [5.529, 4.433, 15.948], [10.453, 3.725, 12.261], [10.366, 8.488, 12.433], [2.605, 4.09, 5.488], [10.39, 8.672, 8.391], [3.74, 2.467, 10.362], [4.7, 4.804, 11.563], [0.414, 3.449, 16.413], [8.5, 2.265, 10.879], [9.68, 4.674, 11.232], [1.323, 4.971, 5.862], [8.034, 4.657, 5.585], [4.728, 7.453, 6.009], [4.507, 6.543, 8.462], [7.152, 0.854, 8.709], [3.943, 8.838, 6.305], [2.875, 7.724, 10.237], [4.949, 4.838, 6.31], [10.323, 4.874, 9.697], [9.481, 3.463, 7.409], [6.614, 1.457, 5.512], [8.233, 0.871, 7.49], [0.058, 4.29, 5.123], [7.357, 9.889, 9.342], [2.348, 4.332, 10.171], [4.043, 7.941, 9.155], [1.112, 4.947, 7.49], [1.286, 8.006, 5.843], [9.743, 1.722, 9.989], [3.184, 7.319, 13.117], [4.82, 10.1, 5.878], [6.773, 6.34, 7.276], [9.379, 6.19, 11.697], [10.082, 7.898, 9.798], [9.26, 3.594, 5.792], [5.319, 1.043, 6.368], [2.688, 3.008, 9.196], [6.891, 3.677, 16.375], [3.459, 3.853, 11.353], [9.29, 6.03, 7.473], [9.034, 8.709, 5.764], [0.013, 8.662, 5.115], [8.076, 6.075, 6.392], [2.578, 8.879, 5.454], [1.52, 6.485, 5.365], [8.101, 0.973, 5.867], [5.903, 10.301, 11.446], [5.638, 0.408, 12.952], [9.413, 7.773, 11.324], [7.845, 8.295, 11.291], [3.565, 8.89, 7.884], [4.25, 2.17, 5.972], [1.39, 0.43, 11.039], [8.289, 3.883, 10.898], [6.848, 5.408, 22.179], [0.93, 1.99, 16.918], [4.136, 5.645, 22.279], [4.842, 0.109, 17.001], [1.767, 4.192, 15.894], [7.198, 3.734, 19.033], [4.045, 0.1, 13.33], [4.253, 1.742, 22.318], [8.16, 0.293, 22.321], [9.647, 0.325, 14.665], [2.708, 7.096, 19.564], [7.195, 2.117, 17.797], [8.332, 8.342, 15.054], [6.918, 7.335, 21.492], [1.354, 3.601, 20.71], [5.215, 7.358, 22.712], [10.434, 3.525, 22.298], [4.403, 4.39, 17.131], [3.537, 1.402, 15.949], [9.432, 5.904, 18.617], [8.722, 0.984, 17.196], [10.283, 8.473, 14.747], [8.296, 1.126, 19.766], [5.862, 0.76, 18.623], [9.511, 9.115, 22.114], [2.493, 4.216, 19.079], [1.932, 8.544, 18.352], [0.736, 10.165, 18.928], [10.181, 2.076, 13.625], [7.977, 8.093, 22.885], [8.263, 6.218, 20.348], [9.126, 5.144, 21.873], [5.643, 1.991, 20.885], [1.546, 0.34, 15.946], [2.667, 2.151, 21.237], [4.846, 5.432, 20.464], [0.343, 9.239, 16.613], [2.282, 5.057, 21.716], [2.931, 0.034, 22.478], [8.435, 9.048, 20.404], [6.338, 3.913, 20.731], [5.761, 9.124, 16.141], [3.124, 9.589, 20.005], [6.791, 10.392, 13.871], [10.21, 6.804, 22.358], [4.126, 8.972, 21.948], [6.696, 7.392, 16.749], [3.616, 2.133, 14.045], [4.584, 3.692, 22.793], [5.444, 0.052, 22.439], [7.971, 3.332, 21.777], [7.963, 9.028, 17.528], [5.416, 2.029, 12.776], [9.238, 10.065, 18.598], [8.292, 6.24, 17.087], [9.338, 1.837, 21.655], [5.531, 6.831, 18.182], [0.158, 0.387, 22.266], [1.586, 1.56, 14.15], [3.833, 5.761, 18.568], [6.78, 0.152, 20.813], [7.796, 10.239, 15.601], [0.212, 7.375, 18.851], [2.829, 7.385, 22.174], [1.64, 0.255, 20.745], [9.836, 3.276, 15.157], [1.246, 6.862, 20.967], [5.751, 8.806, 20.545], [0.292, 1.922, 20.213], [10.488, 5.125, 20.298], [0.788, 8.831, 21.081], [6.329, 1.183, 16.148], [4.266, 6.592, 11.723], [5.727, 3.966, 12.955], [2.301, 9.18, 12.304], [10.082, 4.29, 17.527], [5.791, 5.988, 15.499], [4.703, 3.809, 14.657], [2.788, 3.428, 12.734], [5.424, 1.837, 10.81], [2.928, 9.811, 17.12], [2.708, 6.07, 15.038], [8.605, 1.668, 12.349], [2.838, 3.253, 17.379], [0.671, 6.736, 14.848], [1.846, 6.087, 9.622], [8.528, 4.606, 16.108]]}, "structure_after_r2SCAN": {"cell_angstrom": [10.5, 10.5, 28.0], "elements": "O O O Si O O Si Si O O O O O O Si O O Si Si O O O Si O O Si Si Si Si O O O Si Si O O O O O O O O O Si O Si O O O O O O Si Si Si O Si O Si O Si O O Si O Si Si O O O O O O O Hf Hf O O O Hf O O O Hf O Hf Hf O O O O Hf O Hf O O Hf O Hf O Hf O O Hf O Hf O O O O O O Hf O O O O Hf Hf Hf O O O O O Hf O Hf O O O Hf Hf Hf O O Hf O Hf O O O O O Li Li Th O O O O Li O Th O Li O Li Li", "tags": "010101000100110001111001111100000010100001110011001100111000000011110011212111122111122221111111211112222122122221112211222111121211211221221121111111111111111", "positions_angstrom": [[1.491, 1.993, 8.737], [2.558, 7.005, 16.911], [9.067, 2.102, 5.231], [6.58, 9.185, 10.566], [9.126, 8.83, 7.389], [1.447, 9.512, 14.266], [10.117, 4.784, 8.113], [3.852, 3.66, 6.4], [1.049, 8.034, 7.455], [5.327, 8.305, 10.04], [8.272, 7.332, 5.388], [5.706, 0.946, 7.958], [7.127, 1.942, 9.883], [0.357, 10.167, 8.755], [5.2, 6.271, 7.015], [8.322, 10.027, 5.193], [3.523, 3.583, 7.96], [0.594, 0.96, 9.691], [5.323, 4.497, 15.834], [10.354, 3.761, 12.219], [10.248, 8.558, 12.355], [2.605, 4.09, 5.488], [10.39, 8.672, 8.391], [3.689, 2.511, 10.365], [4.639, 4.865, 11.522], [0.169, 3.503, 16.323], [8.459, 2.323, 10.8], [9.606, 4.72, 11.197], [1.323, 4.971, 5.862], [8.034, 4.657, 5.585], [4.728, 7.453, 6.009], [4.507, 6.543, 8.462], [7.152, 0.854, 8.709], [3.943, 8.838, 6.305], [2.803, 7.713, 10.186], [4.949, 4.838, 6.31], [10.311, 4.921, 9.69], [9.481, 3.463, 7.409], [6.614, 1.457, 5.512], [8.233, 0.871, 7.49], [0.058, 4.29, 5.123], [7.339, 9.892, 9.337], [2.311, 4.382, 10.112], [4.001, 7.926, 9.15], [1.112, 4.947, 7.49], [1.286, 8.006, 5.843], [9.692, 1.764, 9.902], [3.011, 7.319, 13.025], [4.82, 10.1, 5.878], [6.773, 6.34, 7.276], [9.287, 6.227, 11.664], [10.021, 7.895, 9.772], [9.26, 3.594, 5.792], [5.319, 1.043, 6.368], [2.658, 3.037, 9.187], [6.684, 3.738, 16.238], [3.394, 3.919, 11.321], [9.29, 6.03, 7.473], [9.034, 8.709, 5.764], [0.013, 8.662, 5.115], [8.076, 6.075, 6.392], [2.578, 8.879, 5.454], [1.52, 6.485, 5.365], [8.101, 0.973, 5.867], [5.797, 10.385, 11.344], [5.502, 0.484, 12.855], [9.31, 7.802, 11.28], [7.746, 8.314, 11.273], [3.565, 8.89, 7.884], [4.25, 2.17, 5.972], [1.305, 0.514, 11.049], [8.236, 3.938, 10.787], [6.584, 5.495, 22.017], [0.7, 2.047, 16.813], [3.872, 5.732, 22.117], [4.632, 0.157, 16.876], [1.525, 4.23, 15.789], [6.927, 3.795, 18.876], [3.916, 0.157, 13.227], [3.988, 1.829, 22.156], [7.896, 0.38, 22.159], [9.496, 0.378, 14.576], [2.442, 7.173, 19.411], [6.988, 2.166, 17.668], [8.157, 8.406, 14.905], [6.653, 7.422, 21.331], [1.09, 3.688, 20.548], [4.95, 7.445, 22.55], [10.169, 3.612, 22.136], [4.176, 4.472, 16.992], [3.331, 1.477, 15.848], [9.172, 5.989, 18.475], [8.515, 1.026, 17.056], [10.106, 8.511, 14.639], [8.047, 1.206, 19.598], [5.643, 0.81, 18.49], [9.246, 9.202, 21.952], [2.237, 4.296, 18.907], [1.684, 8.612, 18.196], [0.502, 10.262, 18.752], [10.024, 2.106, 13.573], [7.712, 8.18, 22.724], [7.999, 6.305, 20.186], [8.862, 5.232, 21.711], [5.379, 2.078, 20.724], [1.333, 0.401, 15.856], [2.402, 2.238, 21.075], [4.582, 5.519, 20.302], [0.139, 9.269, 16.493], [2.018, 5.144, 21.554], [2.666, 0.121, 22.316], [8.171, 9.136, 20.242], [6.074, 4.0, 20.569], [5.537, 9.185, 15.98], [2.862, 9.67, 19.84], [6.652, 10.439, 13.749], [9.945, 6.892, 22.197], [3.861, 9.059, 21.786], [6.451, 7.455, 16.607], [3.441, 2.182, 13.963], [4.319, 3.779, 22.631], [5.18, 0.14, 22.277], [7.707, 3.419, 21.615], [7.725, 9.092, 17.373], [5.291, 2.099, 12.694], [9.009, 10.108, 18.472], [8.056, 6.318, 16.926], [9.073, 1.924, 21.493], [5.29, 6.904, 18.031], [-0.106, 0.474, 22.104], [1.425, 1.627, 14.045], [3.569, 5.844, 18.427], [6.516, 0.239, 20.651], [7.614, 10.282, 15.502], [-0.073, 7.478, 18.694], [2.565, 7.472, 22.012], [1.375, 0.342, 20.583], [9.602, 3.323, 15.06], [0.981, 6.949, 20.805], [5.486, 8.893, 20.383], [0.026, 2.01, 20.054], [10.228, 5.212, 20.134], [0.523, 8.918, 20.92], [6.114, 1.236, 16.02], [4.185, 6.635, 11.736], [5.602, 4.008, 12.939], [2.179, 9.207, 12.271], [9.825, 4.35, 17.413], [5.57, 6.042, 15.347], [4.507, 3.852, 14.554], [2.653, 3.545, 12.673], [5.397, 1.938, 10.745], [2.723, 9.863, 16.98], [2.504, 6.06, 14.919], [8.494, 1.699, 12.252], [2.621, 3.308, 17.248], [0.474, 6.776, 14.69], [1.732, 6.131, 9.665], [8.313, 4.682, 15.973]]}, "run_times": ["melt and quench of 2 cells with the learned potential PET-MAD, 64 runs (159 atoms): 2,558 to 6,768 s each on 4 vCPUs (AMD EPYC, Intel Xeon).", "r²SCAN relaxation, 128 runs (159 atoms): 116 to 1,027 s each on 16 vCPUs (AMD EPYC, Intel Xeon).", "HSE06 single point, 4 runs (159 atoms): 545 to 753 s each on 16 vCPUs (Intel Xeon)."]}